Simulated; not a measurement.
{"formula": "KTlSe", "space_group": "P2_1/m", "property": "spin–orbit splittings at the band edges", "method": {"name": "r²SCAN with spin–orbit coupling", "program": "dft", "known_error": "In our tests on 11 semiconductors with no atom heavier than tellurium, r²SCAN's split-off energies were typically 5% under the measured ones (in Carrier and Wei, arXiv:cond-mat/0403409), while its gaps are usually too narrow, and its spin splittings have had only one test against measurement (Sakano et al., arXiv:1205.3005)."}, "notes": ["The bands, and so the gap, were made self-consistent with spin–orbit coupling, with no atom moved.", "The crystal has an inversion, which with time reversal keeps every level twofold, so no band's spins are split.", "Coordinates of k are in the reciprocal axes of the conventional cell.", "The remaining notes are on the crystal's structure and ground state.", "The gap in r²SCAN+rVV10 is typically 20 to 30% too narrow, by our tests.", "With spin–orbit coupling a gap in r²SCAN+rVV10 is usually too narrow, so it needn't be nearer the real one than the gap without."], "values": {"r²SCAN_gap_without_the_coupling_eV": 1.74, "r²SCAN_gap_with_the_coupling_eV": 1.62, "valence_top_at": "near k = (0, 0.2, 0.5)", "conduction_bottom_at": "zone-boundary point k = (0.5, 0, −0.5)", "valence_spin_splitting_meV": 0, "valence_spin_splitting_coefficient_α_eV_Å": 0, "conduction_spin_splitting_meV": 0, "conduction_spin_splitting_coefficient_α_eV_Å": 0}, "structure": {"cell": {"a": 6.293, "b": 4.579, "c": 7.654, "beta": 113.88}, "sites": [["K", "2e", 0.2113, 0.25, 0.4018], ["Tl", "2e", 0.2161, 0.25, 0.9247], ["Se", "2e", 0.6452, 0.25, 0.2698]], "relaxed_in": "r²SCAN+rVV10", "starting_structure": "a calculated one from the Open Quantum Materials Database"}, "ground_state": {"method": "r²SCAN+rVV10", "program": "dft", "energy_above_hull_meV_per_atom": 0, "magnetic_order": "none"}, "notes_on_the_results": {"notes": ["Without the coupling, neither edge is a threefold level that lies clear of the other bands, so no split-off energy is given."]}, "run_times": {"this_property": ["r²SCAN single point, 2 runs (6 atoms): 10 s (48 k-points) and 12 s (200 k-points) on 4 vCPUs (Intel Xeon).", "r²SCAN single point with band energies, 4 runs (6 atoms, 48 k-points): from 7 s (bands at 15 k-points) to 20 s (bands at 121 k-points) on 4 vCPUs (Intel Xeon), summing to 51 s.", "r²SCAN+SOC single point with band energies (6 atoms, 48 k-points, with a search for the band edges over many further k-points): 10 s on 16 vCPUs (Intel Xeon).", "Together these used 7.5 vCPU-minutes."]}}